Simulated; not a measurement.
{"formula": "Ca4Nb2O9", "space_group": "P2_1/c", "property": "dielectric response", "method": {"name": "r²SCAN perturbation theory, at 0 K", "program": "dft", "known_error": "In our tests against measurements, in r²SCAN, electronic permittivities under 5, in transition metals' compounds, were typically 10% off (4 crystals), and static ones from 20 to 40 were 16% off (20, mostly measured at room temperature)."}, "notes": ["The indices and the reflectance, at normal incidence, hold well below the gap and above the vibrations, and the polarisability is by Clausius and Mossotti's relation. A single permittivity is a mean over directions, and the single index and the reflectance follow from the mean electronic permittivity. The principal indices are listed lowest first, and the birefringence is their spread.", "Tensors have x along a and y in the plane of a and b, and a Born tensor is that of the atom at its site's listed position, with a row for each direction of the field. An element's sites are numbered in the structure's order.", "The listed frequencies are harmonic, at Γ and transverse, with each degenerate set given once. Stability away from Γ wasn't calculated.", "The remaining notes are on the crystal's structure and ground state.", "In a wide-gap oxide of Ti, V, Nb, Ta, Mo or W, the gap in r²SCAN is typically 0 to 15% below the measured edge of absorption, by our tests."], "structure": {"cell": {"a": 9.82, "b": 5.522, "c": 17.049, "beta": 123.98}, "sites": [["Ca", "2a", 0, 0, 0], ["Ca", "2d", 0.5, 0, 0.5], ["Ca", "4e", 0.0449, 0.0204, 0.3917], ["Ca", "4e", 0.2865, 0.5022, 0.7705], ["Ca", "4e", 0.3776, 0.0165, 0.0738], ["Nb", "4e", 0.1768, 0.5103, 0.3371], ["Nb", "4e", 0.3301, 0.5082, 0.1621], ["O", "4e", 0.0474, 0.7005, 0.7502], ["O", "4e", 0.1244, 0.616, 0.4246], ["O", "4e", 0.1714, 0.1699, 0.5515], ["O", "4e", 0.1995, 0.7019, 0.6291], ["O", "4e", 0.2232, 0.0926, 0.7342], ["O", "4e", 0.2636, 0.2096, 0.4026], ["O", "4e", 0.3798, 0.6778, 0.3989], ["O", "4e", 0.4435, 0.6183, 0.1066], ["O", "4e", 0.479, 0.2133, 0.2175]], "relaxed_in": "r²SCAN", "starting_structure": "a calculated one from the Materials Project"}, "values": {"static_permittivity": 35.9, "electronic_permittivity": 4.22, "ionic_permittivity": 31.6, "refractive_index": 2.05, "principal_refractive_indices": [2.023, 2.063, 2.077], "birefringence": 0.054, "reflectance_below_the_gap": 0.119, "electronic_polarisability_Å3_per_formula_unit": 23.7, "static_permittivity_tensor": [[46.9, 0, -10.2], [0, 36.0, 0], [-10.2, 0, 24.6]], "electronic_permittivity_tensor": [[4.26, 0, 0.01], [0, 4.32, 0], [0.01, 0, 4.1]], "born_charges_e": [{"site": "Ca1", "mean": 2.91, "tensor": [[2.98, -0.17, 0.22], [0.13, 2.73, -0.51], [0.07, 0.37, 3.04]]}, {"site": "Ca2", "mean": 2.9, "tensor": [[2.64, 0.39, -0.05], [-0.42, 2.72, -0.01], [0.02, -0.05, 3.32]]}, {"site": "Ca3", "mean": 2.43, "tensor": [[2.44, -0.05, 0.21], [0.22, 2.31, 0.06], [0.02, 0.16, 2.52]]}, {"site": "Ca4", "mean": 2.36, "tensor": [[2.56, -0.15, -0.06], [-0.07, 2.74, -0.25], [-0.02, -0.05, 1.78]]}, {"site": "Ca5", "mean": 2.46, "tensor": [[2.17, 0.23, -0.05], [-0.05, 2.51, 0.08], [0.08, 0.15, 2.71]]}, {"site": "Nb1", "mean": 6.36, "tensor": [[6.49, -0.43, -0.19], [0.65, 6.67, -0.08], [-0.06, -0.05, 5.93]]}, {"site": "Nb2", "mean": 6.44, "tensor": [[6.73, 0.12, 0.08], [-0.17, 6.78, 0.6], [-0.01, -0.27, 5.82]]}, {"site": "O1", "mean": -2.7, "tensor": [[-2.41, -0.99, -0.84], [-0.93, -3.27, -1.18], [-0.65, -1.09, -2.43]]}, {"site": "O2", "mean": -2.47, "tensor": [[-2.76, 0.59, 1.08], [0.43, -1.96, -0.28], [1.05, -0.21, -2.7]]}, {"site": "O3", "mean": -2.51, "tensor": [[-1.79, 0.34, -0.58], [0.26, -2.39, 1.06], [-0.5, 1.01, -3.36]]}, {"site": "O4", "mean": -2.45, "tensor": [[-2.25, -0.81, -0.29], [-0.76, -3.12, -0.43], [-0.34, -0.56, -1.99]]}, {"site": "O5", "mean": -2.75, "tensor": [[-3.85, -0.05, 1.42], [0.06, -1.94, -0.07], [1.31, -0.1, -2.46]]}, {"site": "O6", "mean": -2.48, "tensor": [[-1.83, 0.27, -0.22], [0.17, -3.34, 0.85], [-0.18, 0.96, -2.27]]}, {"site": "O7", "mean": -2.42, "tensor": [[-2.94, -0.81, -0.76], [-0.87, -2.22, -0.54], [-0.86, -0.57, -2.1]]}, {"site": "O8", "mean": -2.46, "tensor": [[-3.24, -0.44, 0.76], [-0.4, -2.06, 0.28], [0.83, 0.4, -2.09]]}, {"site": "O9", "mean": -2.71, "tensor": [[-2.14, 0.98, -0.65], [1.03, -3.44, 1.11], [-0.71, 1.11, -2.55]]}], "infrared_active_frequencies_cm-1": [82, 86, 87, 93, 111, 115, 124, 128, 128, 138, 140, 141, 148, 151, 155, 161, 167, 168, 177, 178, 189, 191, 194, 196, 200, 206, 209, 215, 215, 218, 221, 230, 235, 237, 240, 242, 253, 259, 265, 271, 274, 286, 286, 289, 293, 294, 299, 305, 305, 313, 322, 323, 328, 328, 335, 345, 350, 354, 361, 371, 376, 383, 397, 401, 410, 416, 425, 426, 440, 445, 462, 463, 467, 472, 472, 485, 487, 498, 517, 520, 535, 590, 594, 601, 608, 618, 619, 642, 650, 776, 778, 782, 794], "permittivity_that_each_adds": [6.89, 1.55, 0.33, 1.27, 1.34, 0.22, 0.74, 0.44, 0.76, 0.01, 0.0, 0.84, 0.05, 0.01, 0.11, 0.01, 0.71, 0.07, 0.62, 0.07, 2.54, 1.54, 0.91, 0.45, 0.04, 0.09, 1.35, 0.87, 0.4, 1.15, 0.13, 0.33, 0.01, 0.09, 0.09, 0.0, 0.05, 0.11, 0.03, 0.01, 0.03, 0.19, 0.0, 0.37, 0.0, 0.22, 0.09, 0.33, 0.0, 0.0, 0.02, 0.08, 0.19, 0.33, 0.05, 0.07, 0.38, 0.53, 0.53, 0.0, 0.13, 0.01, 0.06, 0.01, 0.0, 0.06, 0.04, 0.02, 0.05, 0.01, 0.02, 0.0, 0.02, 0.03, 0.0, 0.12, 0.01, 0.0, 0.1, 0.11, 0.45, 0.08, 0.25, 0.02, 0.21, 0.01, 0.06, 0.02, 0.03, 0.0, 0.01, 0.01, 0.0], "other_optical_frequencies_cm-1": [76, 81, 87, 95, 103, 106, 113, 129, 132, 137, 145, 147, 147, 154, 163, 171, 178, 178, 183, 187, 196, 198, 199, 206, 209, 212, 224, 226, 231, 232, 236, 245, 256, 261, 262, 268, 269, 281, 283, 291, 294, 298, 306, 315, 327, 328, 332, 334, 347, 362, 366, 371, 386, 390, 396, 401, 411, 413, 434, 445, 446, 448, 454, 461, 463, 475, 483, 486, 497, 507, 516, 595, 596, 601, 606, 622, 622, 704, 714, 735, 778, 779, 790, 796], "highest_polar_longitudinal_frequency_cm-1": 802}, "measured": ["Measured on Ca4Nb2O9 (phase not stated): static permittivity 28 (ceramic, microwave frequency)."], "ground_state": {"method": "r²SCAN", "program": "dft", "energy_above_hull_meV_per_atom": 0, "magnetic_order": "none"}, "notes_on_the_results": {"notes": ["Of the 31.6 that the ions add to the mean permittivity, 6.89 comes from the vibration at 82 cm⁻¹ (kinetic energy 45% Ca, 41% O and 14% Nb) and 2.54 from that at 189 cm⁻¹ (46% O and 45% Ca). The polar vibrations' mean frequency, weighted by what each adds and taken over inverse squares, is 124 cm⁻¹.", "The lowest optical vibration's kinetic energy is 40% Nb, 33% O and 27% Ca, and the highest one's 97% O.", "The structure's symmetry forbids piezoelectricity."]}, "run_times": {"this_property": ["r²SCAN DFPT Γ-point phonons, permittivity and Born charges with their ground state (60 atoms, 16 k-points, further k-points of its own for the field's response): 6.7 min on 16 vCPUs (AMD EPYC)."]}}